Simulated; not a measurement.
{"compound": "Hf(C11H19O4)2(NEt2)2", "formula": "C30H58HfN2O8", "g_per_mol": 753.3, "ligands_with_charges_guessed_from_their_bond_lengths": {"C11H19O4": "CC(C)(C)OC(=O)C=C([O-])OC(C)(C)C, bound by 2 O", "NEt2": "CC[N-]CC, bound by 1 N"}, "crystal": "The start is a measured structure (at 100 K, Milanov et al., 2006, doi:10.1039/b509380e; COD 7203103). Some of its sites were disordered, and only one of each was kept. As it's used here, it's in P-1 and is made of molecules, with 4 C30H58HfN2O8 in a primitive cell.", "method": "Plane-wave PAW DFT in VASP 6.6.1, at 520 eV, without spin–orbit coupling. rev-vdW-DF2 relaxed the crystal, with its cell and in its starting symmetry unless a mode at Γ proved clearly unstable, and the free molecule. r²SCAN-D4, r²SCAN+rVV10 and, in all but the dearest crystals, PBE0-D4 are single points on those structures. The compound is taken to stay this crystal and to evaporate whole: melting, other crystal forms, the loss of a ligand and decomposition weren't calculated, so a value doesn't show that it can be sublimed. Each molecule is in a cube that keeps it over 9 Å from its images, with a dipole correction. The crystal's k-mesh is 2×1×1 for its energies, in a primitive cell of 13.3×16.0×17.1 Å, and repeats over at least 10.5 Å for its relaxation. PBE0's exact exchange is cut off at 7 Å in both phases. No larger or smaller molecule was tried in the vapour. Its vibrations weren't calculated, so it has no vapour pressure, and the crystal's stability is untested.", "known_errors": ["In a check against measurements, rev-vdW-DF2 met our marks for enthalpies and temperatures, but missed our mark for changes between like compounds. They're mostly halides, carbonyls, cyclopentadienyls and β-diketonates, with no amide or alkoxide. Some vibrations, single points and gases' shapes were redone after its first scores.", "On 69 measured crystals the enthalpy's mean error was 13% in rev-vdW-DF2, 13% in r²SCAN-D4, 19% in r²SCAN+rVV10 and 11% in PBE0-D4, with biases of +8%, +3%, +17% and +3%. Part of that is the measurements', as two of one compound differ by 13% on average, in the 39 that have several. In rev-vdW-DF2 the change between 92 like pairs was off by 14 kJ/mol (81% of its mean size), with the right sign in 40 of the 53 changes of 10 kJ/mol or more.", "On 29, the kelvins at which a measured pressure is reached were off by 8%, 12%, 8% and 12%, in that order of methods, and the pressures by a mean 1.0, 1.6, 1.0 and 1.7 powers of ten. For the 16 metal-organics, hypothetical packings included, log10 of the calculated pressure over the measured one averaged +1.2, +1.9, +0.1 and +2.4, and 9 M(acac)3's entropies of sublimation were 12 to 20% too high, which r²SCAN+rVV10's high enthalpies offset.", "Hypothetical packings were off by 24% in 25 enthalpies and 15% in 6 temperatures, in rev-vdW-DF2. The worst temperature, ZrBr4's, was off by -44%.", "A second DFT program, our DFT code, repeated 44 early crystals' static energies on the same structures. It differed by a mean 1.5% in r²SCAN+rVV10, but was always lower in rev-vdW-DF2: by 4 to 7% for compounds with carbon, and by up to 18% for halides.", "In small crystals, 680 eV (six tested) or finer grids (five) moved the static energies by 0.6% at most. Another 3 Å on the least vacuum and the mesh's least repeat (eleven) moved them by up to 0.3%, or 2% in SbI3. A larger cell for the vibrations moved six crystals' entropies by up to 1.6%, and their lowest optical modes by up to 7%, but in 39 whose first cell had forces of over 0.04 eV/Å it moved the entropy by up to 6%, and in 17 of those a low mode by 10 to 58%. ", "For a random 30 early molecules of over 35 atoms, a longer search of the gas's shapes, from another seed, gained at most 0.6 kJ/mol (0.3% of the static energy). "], "spin": {"net_unpaired_electrons": "0", "about": "No other spin of the crystal's own molecule was calculated."}, "sublimation": [{"change": "Hf(C11H19O4)2(NEt2)2, crystal → Hf(C11H19O4)2(NEt2)2, gas", "static_energy_kJ_per_mol": {"rev-vdW-DF2": 172.0, "r²SCAN-D4": 148.8, "r²SCAN+rVV10": 177.7, "PBE0-D4": 140.6, "range": "37.1 kJ/mol, 23% of their mean size"}, "enthalpy_at_298_K_kJ_per_mol_guessed_as_2RT_less": {"rev-vdW-DF2": 167.0, "r²SCAN-D4": 143.8, "r²SCAN+rVV10": 172.7, "PBE0-D4": 135.6, "range": "37.1 kJ/mol, 24% of their mean size"}}], "parts_of_the_first_static_energy_kJ_per_mol": {"parting_the_rigid_molecules_in_rev-vdW-DF2": 173.6, "their_relaxing_in_the_gas_in_rev-vdW-DF2": -1.7, "the_D4_term_of_r²SCAN-D4": 103.4, "the_D4_term_of_PBE0-D4": 159.8}, "in_rev-vdW-DF2": {"mean_bonds_Å": {"measured": {"Hf–O": 2.148, "Hf–N": 2.049}, "relaxed_crystal": {"Hf–O": 2.15, "Hf–N": 2.064}, "gas": {"Hf–O": 2.157, "Hf–N": 2.058}}, "crystal": {"density_g_per_cm3": 1.389, "short_contacts_between_molecules_Å": {"O···H": 2.32, "C···H": 2.64, "H···H": 2.17}, "space_group": "P-1", "hall_symbol": "-P 1", "cell_Å_and_degrees": [13.329, 15.998, 17.118, 83.184, 87.042, 84.097], "fractional_sites": "Hf 0.2217 0.2602 0.0198; Hf 0.7841 0.2285 0.4958; O 0.3823 0.1044 0.2095; O 0.3267 0.9974 0.9784; O 0.4912 0.3281 0.8773; O 0.1722 0.3686 0.7798; O 0.2974 0.1993 0.1197; O 0.2562 0.1321 0.9859; O 0.3711 0.2712 0.9612; O 0.1799 0.2955 0.9025; O 0.8318 0.1876 0.7476; O 0.7538 0.4562 0.6217; O 0.4546 0.2493 0.5470; O 0.5946 0.3544 0.3091; O 0.8149 0.1927 0.6149; O 0.7572 0.3514 0.5421; O 0.6260 0.2222 0.5368; O 0.7116 0.2890 0.3953; N 0.2233 0.3792 0.0541; N 0.0748 0.2360 0.0505; N 0.7901 0.1087 0.4615; N 0.9293 0.2560 0.4624; C 0.3431 0.1249 0.1379; C 0.3104 0.0675 0.0161; C 0.3948 0.3123 0.8956; C 0.2252 0.3342 0.8427; C 0.3559 0.0599 0.0894; C 0.3280 0.3450 0.8359; C 0.1603 0.5132 0.9713; C 0.2823 0.4379 0.1717; C 0.8974 0.2279 0.0100; C 0.0351 0.1620 0.1844; C 0.4438 0.2362 0.2386; C 0.2710 0.1967 0.2919; C 0.4280 0.1103 0.3394; C 0.1786 0.0071 0.8948; C 0.3430 0.0638 0.8413; C 0.3354 0.9080 0.8787; C 0.5796 0.1896 0.9218; C 0.6669 0.3193 0.8754; C 0.5722 0.3111 0.0063; C 0.0386 0.4098 0.6950; C 0.0562 0.2627 0.7667; C 0.9990 0.3904 0.8397; C 0.1373 0.4420 0.0360; C 0.3069 0.4118 0.0889; C 0.0084 0.1916 0.0084; C 0.0419 0.2460 0.1321; C 0.3796 0.1650 0.2694; C 0.2938 0.9965 0.8969; C 0.5772 0.2850 0.9231; C 0.0642 0.3561 0.7724; C 0.8115 0.2315 0.6769; C 0.7663 0.3738 0.6101; C 0.5439 0.2547 0.5064; C 0.6185 0.3127 0.3797; C 0.7905 0.3187 0.6784; C 0.5351 0.2981 0.4303; C 0.8414 0.9673 0.5364; C 0.7415 0.0466 0.3428; C 0.0923 0.2443 0.5322; C 0.9931 0.3284 0.3336; C 0.8691 0.0762 0.8471; C 0.7586 0.0550 0.7380; C 0.9474 0.0650 0.7116; C 0.6251 0.5139 0.5257; C 0.8118 0.5234 0.4915; C 0.7259 0.6034 0.5974; C 0.5083 0.2600 0.6814; C 0.3360 0.2255 0.6510; C 0.4849 0.1175 0.6364; C 0.7410 0.3200 0.2194; C 0.6025 0.4356 0.1862; C 0.7246 0.4530 0.2893; C 0.8730 0.0438 0.4817; C 0.7084 0.0792 0.4218; C 0.9920 0.2961 0.5117; C 0.9736 0.2453 0.3839; C 0.8521 0.0938 0.7588; C 0.7285 0.5236 0.5563; C 0.4489 0.2117 0.6307; C 0.6697 0.3905 0.2510; H 0.3985 0.0004 0.1102; H 0.3582 0.3773 0.7817; H 0.2170 0.5521 0.9891; H 0.0915 0.5558 0.9575; H 0.1896 0.4865 0.9171; H 0.2236 0.4917 0.1715; H 0.3499 0.4568 0.1969; H 0.2549 0.3848 0.2112; H 0.8621 0.2203 0.0698; H 0.8543 0.1947 0.9722; H 0.8897 0.2958 0.9884; H 0.0148 0.1723 0.2459; H 0.1086 0.1235 0.1830; H 0.9779 0.1252 0.1642; H 0.5216 0.2101 0.2246; H 0.4474 0.2789 0.2838; H 0.4125 0.2730 0.1857; H 0.2352 0.2399 0.2444; H 0.2717 0.2306 0.3443; H 0.2252 0.1431 0.3074; H 0.3824 0.0581 0.3610; H 0.4344 0.1493 0.3875; H 0.5042 0.0834 0.3224; H 0.1561 0.9937 0.8367; H 0.1476 0.0715 0.9044; H 0.1457 0.9618 0.9401; H 0.3156 0.1280 0.8542; H 0.3250 0.0570 0.7805; H 0.4258 0.0547 0.8457; H 0.4178 0.8988 0.8848; H 0.3184 0.8996 0.8181; H 0.3005 0.8594 0.9191; H 0.5154 0.1635 0.9558; H 0.6494 0.1578 0.9476; H 0.5790 0.1748 0.8605; H 0.6664 0.3043 0.8144; H 0.7381 0.2906 0.9011; H 0.6634 0.3885 0.8747; H 0.6460 0.2929 0.0329; H 0.5139 0.2808 0.0438; H 0.5565 0.3804 0.0042; H 0.0474 0.4768 0.6990; H 0.0882 0.3886 0.6464; H 0.9599 0.4042 0.6814; H 0.1021 0.2420 0.7158; H 0.0820 0.2233 0.8204; H 0.9772 0.2526 0.7590; H 0.0111 0.3516 0.8963; H 0.0152 0.4556 0.8453; H 0.9189 0.3923 0.8256; H 0.1071 0.4702 0.0896; H 0.0760 0.4085 0.0169; H 0.3348 0.4663 0.0502; H 0.3709 0.3622 0.0916; H 0.0125 0.1231 0.0309; H 0.0370 0.1941 0.9466; H 0.0964 0.2826 0.1566; H 0.9681 0.2852 0.1350; H 0.7930 0.3450 0.7339; H 0.4608 0.3234 0.4108; H 0.8003 0.9881 0.5893; H 0.9082 0.9246 0.5552; H 0.7920 0.9302 0.5075; H 0.7789 0.0953 0.3040; H 0.6755 0.0311 0.3133; H 0.7947 0.9889 0.3501; H 0.0786 0.1816 0.5629; H 0.1345 0.2769 0.5710; H 0.1410 0.2344 0.4794; H 0.9229 0.3710 0.3280; H 0.0224 0.3168 0.2741; H 0.0490 0.3618 0.3597; H 0.9342 0.1073 0.8624; H 0.8839 0.0076 0.8640; H 0.8017 0.0995 0.8810; H 0.6922 0.0786 0.7729; H 0.7694 0.9859 0.7526; H 0.7434 0.0695 0.6752; H 0.9373 0.0775 0.6479; H 0.9658 0.9965 0.7269; H 0.0117 0.0974 0.7267; H 0.6267 0.4574 0.4946; H 0.6015 0.5702 0.4848; H 0.5683 0.5096 0.5748; H 0.8857 0.5268 0.5164; H 0.7961 0.5799 0.4489; H 0.8154 0.4670 0.4604; H 0.6691 0.6021 0.6465; H 0.7076 0.6597 0.5550; H 0.7998 0.6079 0.6217; H 0.5902 0.2469 0.6716; H 0.4884 0.2419 0.7440; H 0.4880 0.3287 0.6688; H 0.3096 0.2935 0.6435; H 0.3205 0.2011 0.7128; H 0.2930 0.1927 0.6128; H 0.4412 0.0855 0.5979; H 0.4733 0.0885 0.6975; H 0.5654 0.1071 0.6196; H 0.7908 0.2869 0.2647; H 0.7880 0.3478 0.1701; H 0.6973 0.2738 0.1968; H 0.5602 0.3900 0.1615; H 0.6490 0.4670 0.1387; H 0.5483 0.4842 0.2095; H 0.6698 0.5011 0.3128; H 0.7745 0.4860 0.2454; H 0.7701 0.4211 0.3378; H 0.9300 0.0738 0.5106; H 0.9122 0.0215 0.4279; H 0.6490 0.1322 0.4111; H 0.6714 0.0289 0.4599; H 0.9492 0.3063 0.5673; H 0.0075 0.3602 0.4842; H 0.9213 0.2117 0.3536; H 0.0456 0.2033 0.3872"}, "gas": {"Hf(C11H19O4)2(NEt2)2": {"search": "The learned potential OrbMol-v2 relaxed 40 shaken starts, with any groups turned, and no other isomer tried. DFT relaxed the shape that it has in the crystal's start, and the potential's lowest. They ended within 0.3 kJ/mol.", "ligand_atoms_at_bonding_distance": "Hf has 2 N and 4 O", "dipole_D": 1.06, "structure_Å": "Hf 0.380 -0.134 -0.590; O 3.028 -1.212 2.695; O 0.315 2.512 2.957; O -3.225 -1.494 1.590; O -3.452 1.283 -2.087; O 1.703 -0.906 0.862; O 0.204 1.420 0.962; O -1.196 -0.959 0.704; O -1.322 0.781 -1.441; N 0.419 -1.852 -1.724; N 1.680 1.049 -1.660; C 2.090 -0.506 2.026; C 0.689 1.506 2.134; C -2.464 -0.863 0.667; C -2.592 0.641 -1.268; C 1.626 0.622 2.705; C -3.207 -0.129 -0.277; C -0.929 -2.184 -3.822; C 1.427 -4.152 -1.571; C 1.642 2.946 -3.313; C 4.165 0.970 -1.275; C 2.468 -3.539 2.124; C 4.308 -2.301 0.875; C 4.573 -2.855 3.307; C -0.219 4.338 1.380; C -2.046 2.822 2.288; C -0.804 4.375 3.821; C -1.866 -1.192 3.625; C -3.881 -2.687 3.491; C -1.769 -3.366 2.317; C -4.342 2.668 -3.748; C -2.312 3.428 -2.485; C -2.148 1.532 -4.177; C 0.398 -1.754 -3.186; C 0.278 -3.207 -1.203; C 1.569 2.489 -1.852; C 2.958 0.467 -2.075; C 3.580 -2.496 2.204; C -0.710 3.510 2.566; C -2.636 -2.189 2.760; C -3.013 2.236 -3.133; H 2.000 0.823 3.705; H -4.292 -0.132 -0.214; H -1.123 -3.258 -3.683; H -0.917 -1.986 -4.906; H -1.768 -1.628 -3.374; H 1.470 -4.343 -2.654; H 1.301 -5.125 -1.068; H 2.395 -3.725 -1.263; H 2.629 2.745 -3.757; H 1.462 4.031 -3.385; H 0.884 2.427 -3.921; H 5.076 0.422 -1.565; H 3.999 0.823 -0.195; H 4.354 2.041 -1.445; H 1.938 -3.603 3.087; H 2.906 -4.526 1.906; H 1.749 -3.297 1.334; H 3.612 -2.076 0.059; H 4.858 -3.223 0.627; H 5.037 -1.480 0.959; H 5.348 -2.080 3.395; H 5.059 -3.814 3.074; H 4.059 -2.946 4.275; H -0.902 5.188 1.224; H -0.184 3.742 0.461; H 0.786 4.739 1.584; H -2.015 2.217 1.374; H -2.829 3.589 2.175; H -2.324 2.175 3.134; H -1.114 3.769 4.684; H -1.542 5.176 3.669; H 0.170 4.832 4.048; H -2.508 -0.334 3.879; H -0.962 -0.826 3.121; H -1.565 -1.683 4.563; H -4.532 -1.843 3.762; H -3.589 -3.216 4.409; H -4.452 -3.377 2.853; H -1.546 -3.998 3.192; H -0.824 -3.026 1.879; H -2.306 -3.981 1.579; H -4.870 1.801 -4.173; H -4.987 3.131 -2.987; H -4.163 3.399 -4.550; H -2.954 3.868 -1.706; H -1.356 3.135 -2.036; H -2.118 4.198 -3.248; H -1.176 1.233 -3.767; H -2.665 0.637 -4.558; H -1.978 2.215 -5.024; H 1.225 -2.342 -3.638; H 0.598 -0.701 -3.453; H -0.681 -3.664 -1.527; H 0.210 -3.138 -0.105; H 2.341 3.033 -1.266; H 0.603 2.808 -1.428; H 2.882 -0.629 -1.958; H 3.142 0.638 -3.157"}}}, "run_times": ["r²SCAN single point on a molecule, to choose its spin, in VASP (99 atoms): 82 s on 32 vCPUs (AMD EPYC).", "rev-vdW-DF2 relaxation of a crystal and its cell in VASP (396 atoms): 6,848 s on 32 vCPUs (AMD EPYC).", "single points on a crystal, up to r²SCAN+rVV10, in VASP (396 atoms): 2,104 s on 32 vCPUs (Intel Xeon).", "single points on a crystal, up to PBE0, in VASP (396 atoms): 15,299 s on 32 vCPUs (Intel Xeon).", "rev-vdW-DF2 single point on a molecule in its crystal's shape, in VASP, 2 runs (99 atoms): 207 to 239 s each on 32 vCPUs (AMD EPYC).", "a search of a molecule's shapes, with the learned potential OrbMol-v2 (99 atoms): 623 s on 8 vCPUs (AMD EPYC).", "rev-vdW-DF2 relaxation of a molecule in VASP, 2 runs (99 atoms): 1,880 to 2,278 s each on 32 vCPUs (AMD EPYC, Intel Xeon).", "single points on a molecule, up to r²SCAN+rVV10, in VASP (99 atoms): 815 s on 32 vCPUs (AMD EPYC).", "single points on a molecule, up to PBE0, in VASP (99 atoms): 1,719 s on 32 vCPUs (AMD EPYC)."]}